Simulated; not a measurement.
{"property": "capture of carriers at a defect's level", "host": "monoclinic HfO₂", "formula": "HfO2", "space_group": "P2_1/c", "defect": "S on a site of O next to Y on a site of Hf", "symbol": "S_O–Y_Hf", "level": "(+1/0)", "lies_on": "site 2 of O's 2 kinds (3 Hf at a mean 2.08 Å in the crystal)", "series": ["Capture at the levels of S_O–Y_Hf in monoclinic HfO₂", "Capture at the (+1/0) level of S_O in monoclinic HfO₂, alone and with a neighbouring defect", "Capture at the (+1/0) level of Y_Hf in monoclinic HfO₂, alone and with a neighbouring defect"], "method": "Every value is calculated by DFT, and not measured, in our plane-wave PAW DFT code. Each is under its method's name: the screened hybrid HSE06; DD-r²SCAN, which is r²SCAN with a share of 1/ε∞ = 0.22 of unscreened exact exchange; the middle-range hybrid HISS; or plain r²SCAN, whose gap is too narrow. The cell has 144 sites, on r²SCAN's lattice, with one mean-value k-point and smooth cutoffs centred on 510 eV (HSE06 and HISS) and 540 eV (DD-r²SCAN and r²SCAN). Each charge's start came from a search of many sites, shapes and spins in r²SCAN and HSE06, on an earlier build. HSE06 relaxed those starts. To find two states that a downhill path joins, one charge's structure is then given the other charge and relaxed. Each method relaxed both states at those spins, and followed each along the line through the minima, with closed shells kept unpolarised. Lower electronic states were searched for at both minima's structures, and not at the other points. The points take a looser SCF tolerance than the default, which moved a test's energy by under 0.2 meV. Where the carrier leaves its orbital on the defect, the difference of the two curves is extended as a straight line. Levels have Kumagai and Oba's correction (Phys. Rev. B 89, 195205), and count from that method's own band edges. The ions beyond the cell are added, as a second vibration that a point charge displaces, to the relaxation energies, Huang–Rhys factors, light, barriers and cross-sections. Cross-sections follow Alkauskas, Yan and Van de Walle (Phys. Rev. B 90, 075202), on each method's anharmonic curves. All take HSE06's electron–phonon coupling with the bands within 26 meV of the edge, uncorrected for the cell's charge, and a point charge's Sommerfeld factor at HSE06's harmonic mean mass. That analysis is by our own code. There is no spin–orbit coupling, dispersion term, vibrational entropy or narrowing of the gap by vibrations.", "lab_check": {"result": "This kind missed most of the marks that were set before it was compared with measurements. Only its levels passed. The figures are HSE06's, mostly for Si, Ge and GaN, and no gate oxide or silicon nitride was checked.", "levels": "Passed in HSE06 and DD-r²SCAN, and missed in the other two. 55 of 57 were found, and missed by 0.13 eV on average (10% of the gap), and by up to 0.67. DD-r²SCAN's missed by 0.13, HISS's by 0.18 and r²SCAN's by 0.28. Differences within a host missed by 0.14 eV, which is 90% of their mean size, though those over 0.2 eV had the right sign in 93% of pairs. The only three in oxides (Ga₂O₃ and ZnO) were all about 0.4 eV too shallow (34 to 71% of their depth). HSE06's gaps of GaN and AlN are 8% too narrow, and the other hybrids' 5 to 16% too wide. Oxides' gaps may be further off.", "relaxation_energies": "Missed. 20 were too large by 0.17 eV on average (53% of the measured mean), as an offset and not a factor, and the other hybrids' were larger still. In GaN about 0.07 eV of that comes from how the measured ones are defined. Changes within a host were good to 28%, and those over 0.1 eV had the right sign in 96% of pairs. Ten phonon energies were 37% too low, largely as they leave out the ions beyond the cell.", "light": "Missed. All 16 energies were too low, by 0.45 eV on average (17%; DD-r²SCAN's missed by 12% and HISS's by 11%) and by up to 1.3 in ZnO, though changes over 0.2 eV within a host all had the right sign. Ten widths in GaN were within 11% on average, but their order was unreliable.", "cross_sections": "Missed badly. 30 of 44 got a value. The 16 that release under three times their relaxation energy were off by a median factor of 10, and by up to 10⁵. The other 14 were off by a median factor of about 6,000, and by up to 10¹⁰ or more, nearly all too low, as were all 7 at attractive centres.", "barriers": "Missed. The cross-sections' own had a value for only 11, which missed by 0.02 eV on average, or as much as their size. Of the 16 classical barriers on the curves, 8 were under 0.1 eV, and the rest were 0.12 to 2.3 eV. So a high barrier or a small cross-section here doesn't show that the real capture is slow."}, "known_error": "A random sample, of 69 levels of 25 defects, was repeated in HSE06 in a cell about twice as large, at one k-point. In gaps over 2 eV the levels moved by 0.3% of the gap on average, the relaxation energies by 1.5% of their mean and the barriers by 5% of theirs. In narrower gaps those were 1.3%, 7% and 27%, the last mostly in a few cases. Cross-sections typically moved under twofold, but at worst by over 10⁵ (in Ge). By the later, fuller set of those repeats, about one in nine distances between the minima, and one in seven Huang–Rhys factors, moved by 10% or more. Searching 26 crossings in all coordinates changed their barriers by about 20% of their mean, and lowered 5 by over 0.1 eV. In a small cell, VASP's HSE06 repeated 172 sums of the two relaxation energies to 0.3% of their mean in the wider gaps, and to 0.5% in the narrower. In one more it ended in another electronic state, and was 55% higher. A barrier that rests on an extended curve is rough. Searching 61 defects again, with three times the random moves, found a lower state at 7 of their 183 stable charges (4%).", "definitions": "Q is the mass-weighted distance along the straight line from the higher charge's minimum (x = 0) to the lower's (x = 1). A charge's relaxation energy is its energy at the other's structure above its own minimum. Its phonon energy is from the cell's curvature along Q about that minimum, and its Huang–Rhys factor counts the phonons in its relaxation. A barrier on the curves is the least classical energy at which the two states meet, with the carrier at its band's edge. Tunnelling or a crossing off the line can make a real activation energy far lower, and a repulsive centre's field adds to it. Marcus's is (released − λ)²/4λ, for the mean relaxation energy λ, where the two are within twofold. A capture is inverted if it releases more than the final charge's relaxation energy. Light's energies are vertical ones, between the level and that band's edge. They're given where they lie in the gap and both charges keep the carrier on the defect, and don't show that it glows. A width is at half height, for a Gaussian. It takes one vibration along the line for all those in the cell, and so is narrower than they would give wherever soft and stiff ones both take part. A cross-section is for direct capture by many phonons alone, into one final structure, and is the coefficient over √(3kT/m), with the density-of-states mass. It leaves out capture through excited or hydrogen-like states, other vibrations, Auger capture and light, so a real one can be far larger. The carrier is taken to be in its band, though many oxides trap holes by themselves. A host's atom between the sites, with an empty site beside it, has sometimes just swung aside by about 1 Å, with its bonds whole. A small v is a vacancy.", "notes_with_values_in_HSE06_unless_they_name_another_method": ["In this host HSE06 traps a hole with no defect, about 0.11 eV from its band's edge. So a defect binds one only by as much as its level is deeper than that.", "Some of these results are doubtful; see the notes after them."], "band_gap_eV": {"HSE06": 5.72, "DD-r²SCAN": 6.58, "HISS": 6.58, "r²SCAN": 4.59}, "level_above_valence_band_eV": {"HSE06": 2.67, "DD-r²SCAN": 3.0, "HISS": 3.27, "r²SCAN": 1.72}, "distance_between_the_minima_u½Å": {"HSE06": 3.98, "DD-r²SCAN": 3.97, "HISS": 3.95, "r²SCAN": 4.21}, "longest_move_of_an_atom_Å": {"HSE06": 0.43, "DD-r²SCAN": 0.43, "HISS": 0.43, "r²SCAN": 0.46}, "part_of_each_relaxation_energy_from_ions_beyond_the_cell_eV": 0.28, "states": [{"charge": 1, "net_spin_μB": 0, "structure_in_HSE06": "One S lies between the sites, with 1 O at 1.69 Å and 3 Hf at 2.50 to 2.62 Å. One Y lies on a 7-fold site of Hf, with 6 O at 2.15 to 2.30 Å and 1 S at 3.27 Å. A 3-fold site of O is empty, 1.32 Å from the S and 2.23 Å from the Y. Those two atoms are 3.27 Å apart.", "relaxation_energy_eV": {"HSE06": 2.31, "DD-r²SCAN": 2.41, "HISS": 2.68, "r²SCAN": 1.88}, "phonon_energy_meV": {"HSE06": 52, "DD-r²SCAN": 53, "HISS": 56, "r²SCAN": 48}, "Huang_Rhys_factor": {"HSE06": 42.0, "DD-r²SCAN": 43.0, "HISS": 46.0, "r²SCAN": 37.0}}, {"charge": 0, "net_spin_μB": 1, "structure_in_HSE06": "One S lies between the sites, with 8 O at 2.35 to 2.99 Å, 3 Hf at 2.44 to 2.76 Å and 1 Y at 2.90 Å. One Y lies on a 7-fold site of Hf, with 6 O at 2.15 to 2.32 Å and 1 S at 2.90 Å. A 3-fold site of O is empty, 1.04 Å from the S and 2.20 Å from the Y. Those two atoms are 2.90 Å apart. Only an atom's twelve nearest neighbours are counted, and others may be as near as the last.", "relaxation_energy_eV": {"HSE06": 2.32, "DD-r²SCAN": 2.42, "HISS": 2.47, "r²SCAN": 2.29}, "phonon_energy_meV": {"HSE06": 29, "DD-r²SCAN": 29, "HISS": 30, "r²SCAN": 26}, "Huang_Rhys_factor": {"HSE06": 74.0, "DD-r²SCAN": 76.0, "HISS": 77.0, "r²SCAN": 79.0}}], "electron_capture": {"reaction": "S_O–Y_Hf(+1) + e⁻ → S_O–Y_Hf(0)", "centre": "attractive", "energy_released_eV": {"HSE06": 3.05, "DD-r²SCAN": 3.58, "HISS": 3.31, "r²SCAN": 2.86}, "barrier_rests_on_an_extended_curve_in": "HSE06, DD-r²SCAN, HISS and r²SCAN", "barrier_on_the_curves_eV": {"DD-r²SCAN": "0.2 to 0.4, by where the extension begins", "HISS": "0.1 to 0.2, by where the extension begins", "r²SCAN": 0.07}, "Marcus's_barrier_eV": {"HSE06": 0.06, "DD-r²SCAN": 0.14, "HISS": 0.05, "r²SCAN": 0.07}, "emitted_light_eV": {"HSE06": 0.73, "DD-r²SCAN": 1.15, "HISS": 0.84, "r²SCAN": 0.58}, "its_width_at_0_K_eV": {"DD-r²SCAN": 0.63, "HISS": 0.63}, "absorbed_light_that_frees_the_carrier_eV": {"HSE06": 5.36, "DD-r²SCAN": 5.99, "HISS": 5.98}, "doubts_on_the_cross_section": "An attractive centre often captures much faster through its hydrogen-like states.", "direct_multiphonon_cross_section_at_300_K_cm²": {"HSE06": 2.5e-16, "r²SCAN": 7.9e-16}, "in_HSE06": {"coupling_eV_per_u½Å": 0.0034, "coupling_taken_at": "S_O–Y_Hf(0)", "Sommerfeld_factor_at_300_K": 10.0, "coefficient_at_300_K_cm³_per_s": 2.3e-09, "cross_section_cm²": {"150 K": 3.5e-16, "450 K": 2.5e-16}, "its_activation_energy_near_300_K_eV": 0.0}}, "hole_capture": {"reaction": "S_O–Y_Hf(0) + h⁺ → S_O–Y_Hf(+1)", "centre": "neutral", "energy_released_eV": {"HSE06": 2.67, "DD-r²SCAN": 3.0, "HISS": 3.27, "r²SCAN": 1.72}, "barrier_on_the_curves_eV": {"HSE06": 0.03, "DD-r²SCAN": 0.08, "HISS": 0.06, "r²SCAN": 0.01}, "Marcus's_barrier_eV": {"HSE06": 0.01, "DD-r²SCAN": 0.04, "HISS": 0.05, "r²SCAN": 0.02}, "emitted_light_eV": {"HSE06": 0.36, "DD-r²SCAN": 0.59, "HISS": 0.59}, "absorbed_light_that_frees_the_carrier_eV": {"HSE06": 4.99, "DD-r²SCAN": 5.43, "HISS": 5.74, "r²SCAN": 4.01}, "doubts_on_the_cross_section": "With the coupling at S_O–Y_Hf(0) instead, HSE06 gives 1.5e-16 cm².", "direct_multiphonon_cross_section_at_300_K_cm²": {"HSE06": 2.6e-15, "DD-r²SCAN": 6.8e-16, "HISS": 9.3e-16, "r²SCAN": 5.4e-15}, "its_range_among_the_hybrids_in_decades": 0.6, "in_HSE06": {"coupling_eV_per_u½Å": 0.0097, "coupling_taken_at": "S_O–Y_Hf(+1)", "Sommerfeld_factor_at_300_K": 1.0, "coefficient_at_300_K_cm³_per_s": 1.7e-08, "cross_section_cm²": {"150 K": 3e-15, "450 K": 2.5e-15}, "its_activation_energy_near_300_K_eV": 0.0}}, "agreement_between_methods": {"the_level_lies": {"in the gap's lower half": "HSE06, DD-r²SCAN, HISS and r²SCAN"}, "the_lower_barrier_on_the_curves_is": {"the hole's": "HSE06 and r²SCAN"}, "the_electron's_capture_is": {"inverted": "HSE06, DD-r²SCAN, HISS and r²SCAN"}, "the_hole's_capture_is": {"inverted": "HSE06, DD-r²SCAN and HISS", "not inverted": "r²SCAN"}, "range_of_λ_among_the_hybrids_as_percent_of_its_mean": 11}, "atoms_in_HSE06": {"orbital_that_takes_the_carrier": "By Löwdin's projections at x = 0.5 and one k-point, which can make like atoms differ, it has 46% on S1 (mostly p) and 26% on O1 (mostly p), and 1% on the half of the atoms that is furthest from the defect.", "bonds_and_near_distances_that_change_most_Å_from_+1_to_0": ["O1–S1 1.690 → 2.346", "S1–Y1 3.271 → 2.904", "Hf4–S1 3.306 → 3.465", "Hf3–O1 2.244 → 2.100", "Hf5–S1 3.391 → 3.250", "Hf3–S1 2.622 → 2.760"], "columns": "atom | place at x = 0, in Å from the defect's middle | move to x = 1, in Å | moments at x = 0 and 1, in μB | Bader charges likewise", "nearest_atoms": ["S1 | 0.12 0.02 1.48 | -0.05 0.04 -0.33 | 0.00 0.49 | -0.10 -0.79", "Y1 | -0.44 0.35 -1.73 | 0.01 -0.01 0.03 | 0.00 0.04 | 2.25 2.24", "O1 | 0.00 -1.14 2.70 | -0.21 -0.26 0.26 | 0.00 0.27 | -1.25 -1.23", "O2 | 0.75 -1.34 -2.32 | 0.01 0.01 -0.01 | 0.00 0.00 | -1.38 -1.38", "O3 | -1.15 1.82 -3.14 | 0.01 0.00 0.00 | 0.00 0.00 | -1.41 -1.41", "O4 | 1.44 1.32 -1.24 | 0.02 0.03 -0.04 | 0.00 0.02 | -1.38 -1.37", "O5 | -1.95 -0.94 -0.59 | -0.05 -0.01 -0.01 | 0.00 0.00 | -1.43 -1.42", "O6 | -1.53 1.86 -0.39 | -0.03 0.04 -0.03 | 0.00 0.03 | -1.41 -1.41", "O7 | -1.60 -0.80 -3.35 | 0.00 0.00 0.00 | 0.00 0.00 | -1.41 -1.41", "Hf1 | -1.05 -2.12 0.94 | -0.01 0.01 0.06 | 0.00 0.03 | 2.67 2.67", "Hf2 | 2.34 0.81 0.55 | -0.02 0.02 -0.01 | 0.00 0.02 | 2.68 2.67", "O8 | 0.98 2.36 1.15 | 0.06 0.08 0.00 | 0.00 0.03 | -1.34 -1.34", "Hf3 | -1.38 0.38 3.60 | 0.08 -0.08 -0.07 | 0.00 0.00 | 2.74 2.76", "O9 | 0.85 -2.90 1.16 | -0.01 -0.01 0.02 | 0.00 0.00 | -1.37 -1.37", "Hf4 | 1.72 -2.37 3.11 | -0.10 0.04 0.01 | 0.00 0.01 | 2.76 2.77", "Hf5 | -3.07 0.70 0.55 | 0.01 -0.01 -0.01 | 0.00 0.00 | 2.78 2.77"]}, "curves_in_HSE06": {"columns": "x | Q in u½Å | the cell's energy in eV above its own minimum, of S_O–Y_Hf(+1) | of S_O–Y_Hf(0). Brackets mark a point that the curve leaves out, as one charge's electrons are changing their state there or before it, and a dash one that wasn't obtained.", "points": ["-0.54 | -2.16 | 2.663 | –", "-0.43 | -1.71 | 1.450 | –", "-0.31 | -1.22 | 0.633 | (3.511)", "-0.20 | -0.81 | 0.248 | (2.948)", "0.00 | 0.00 | 0.000 | 2.037", "0.25 | 0.99 | 0.241 | 1.118", "0.50 | 1.99 | 0.770 | 0.466", "0.75 | 2.98 | 1.400 | 0.107", "1.00 | 3.98 | 2.030 | 0.000", "1.28 | 5.09 | 2.682 | 0.111", "1.66 | 6.62 | (3.500) | 0.564", "2.07 | 8.24 | (4.467) | 1.439", "2.42 | 9.64 | – | 2.669"]}, "host_crystal": {"primitive_cell_Å": ["5.1136 0.0000 -0.0068", "0.0000 5.1816 0.0000", "-0.8647 0.0000 5.2237"], "supercell_matrix": [[-1, 2, -1], [1, 2, 1], [2, -1, -1]], "nearest_image_Å": 12.4, "means_over_directions_in_r²SCAN": {"optical_permittivity": 4.55, "static_permittivity": 17.6, "mean_longitudinal_optical_phonon_meV": 83}, "masses_of_one_band_and_valley_in_HSE06": {"electron": {"density_of_states": 1.6, "harmonic_mean": 1.3}, "hole": {"density_of_states": 3.1, "harmonic_mean": 2.7}}}, "notes_on_the_results": {"notes_with_values_in_HSE06_unless_they_name_another_method": ["This S_O–Y_Hf(+1) lies 0.03 eV above the lowest that was found at that charge. The level between the two charges' lowest states is at 2.70 eV from the valence band's edge.", "In S_O–Y_Hf(+1), S has left its site.", "At the other charge's structure S_O–Y_Hf(+1) has a lower electronic state than the one whose values are given: by 0.11 eV in DD-r²SCAN (net spin 0 μB) and 0.09 eV in HISS (net spin 0 μB).", "In S_O–Y_Hf(0), S has left its site.", "S_O–Y_Hf(0) is never the lowest charge (a negative U), by at least 0.40 eV: +1 and -1 are equal at 2.31 eV from the valence band's edge.", "When the lowest S_O–Y_Hf(+1) was given an electron, it relaxed to a state 0.20 eV above the lowest S_O–Y_Hf(0)."]}, "run_times": ["HSE06 relaxation and search for lower electronic states in our DFT code, 4 runs (144 atoms): 32 to 42 s each on one H100.", "HSE06 in our DFT code: both charges' relaxations, the points of both curves, and the searches for lower electronic states (144 atoms): 256 s on one H100.", "HSE06 relaxation of the perfect supercell, and band edges in the primitive cell, in our DFT code (144 atoms): 19 s on one H200.", "HSE06 electron–phonon couplings with the band edges in our DFT code (144 atoms): 169 s on one H100.", "DD-r²SCAN in our DFT code: both charges' relaxations, the points of both curves, and the searches for lower electronic states (144 atoms): 323 s on one H100.", "DD-r²SCAN relaxation of the perfect supercell, and band edges in the primitive cell, in our DFT code (144 atoms): 17 s on one H200.", "HISS in our DFT code: both charges' relaxations, the points of both curves, and the searches for lower electronic states (144 atoms): 362 s on one H100.", "HISS relaxation of the perfect supercell, and band edges in the primitive cell, in our DFT code (144 atoms): 49 s on one H200.", "r²SCAN in our DFT code: both charges' relaxations, the points of both curves, and the searches for lower electronic states (144 atoms): 1,545 s on 32 vCPUs (Intel Xeon 6975P-C).", "r²SCAN relaxation of the perfect supercell, and band edges in the primitive cell, in our DFT code (144 atoms): 20 s on 32 vCPUs (AMD EPYC)."]}